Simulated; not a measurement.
{"formula": "Sr2Mg2Au", "space_group": "C2/c", "property": "optical response and colour of a metal", "method": {"name": "r²SCAN", "program": "dft", "known_error": "In our tests on 21 metals, its reflectance near 633 nm missed the measured one by 4 percentage points in the median, but by 19 to 28 in copper, TiN and AuAl₂, and in an earlier test by 38 in VN."}, "notes": ["The spectrum is that of independent particles, without local fields or spin–orbit coupling. The free electrons' damping isn't calculated, but taken as 0.1 eV. The transitions between bands are smeared by 0.1 eV, and their lifetimes, which would smooth peaks and dips, are left out.", "A reflectance is a flat surface's at normal incidence, and the colour is that of its mirror reflection in daylight. They and ε are means over polarisations. The film is free-standing and has that mean ε, and the sunlight is AM1.5G. The sphere is far smaller than the wavelength, and a value for a range is a mean over photon energy.", "r²SCAN puts the filled d bands of Au too high, so any transitions from them begin too low, in a true metal by some tenths of an eV.", "The lowest plasmon is taken as the first energy at which ε₁ rises through zero with an ε₂ under 2, or under 5 if that zero is sharp. The strongest peak of energy loss can lie far higher. Over 8 eV ε₁ often grazes zero, so the plasmon can be many eV wide, and another zero could have counted. Its energy hasn't been tested against measurement."], "structure": {"cell": {"a": 12.229, "b": 6.924, "c": 7.635, "beta": 107.56}, "sites": [["Sr", "8f", 0.1538, 0.0813, 0.1379], ["Mg", "8f", 0.0961, 0.3997, 0.4648], ["Au", "4e", 0, 0.7172, 0.25]], "relaxed_in": "r²SCAN", "starting_structure": "a calculated one from the Alexandria database"}, "values": {"unscreened_plasma_energy_of_free_electrons_eV": 3.2, "least_unscreened_plasma_energy_over_polarisations_eV": 2.64, "polarisation_of_plasmon_and_onset": "in the direction in which the crystal conducts best", "lowest_plasmon_eV": 8.94, "interband_onset_eV": null, "reflectance_percent": {"450 nm": 59, "550 nm": 66, "633 nm": 64, "650 nm": 65}, "permittivity_at_633_nm": {"ε1": -8.1, "ε2": 10}, "interband_ε2": {"0.5 eV": 83, "0.75 eV": 49, "1 eV": 33, "1.25 eV": 24, "1.5 eV": 16, "2 eV": 10, "3 eV": 4.5, "5 eV": 3.1}, "plasmonic_quality_−ε1/ε2_at_633_nm": 0.8, "colour_CIELAB": {"L*": 84, "a*": -2, "b*": 4, "C*": 5}, "sunlight_absorbed_by_an_opaque_piece_percent": 31, "daylight_through_a_10_nm_film_percent": 40, "width_of_hyperbolic_range_eV": 0.0, "absorption_of_a_small_sphere_in_water_um2_per_um3": {"400 to 700 nm": 35, "700 to 1350 nm": 5.3}, "mean_interband_ε2_from_800_to_2500_nm": 37}, "ground_state": {"method": "r²SCAN", "program": "dft", "energy_above_hull_meV_per_atom": 74, "magnetic_order": "none"}, "notes_on_the_results": {"notes": ["The free electrons' plasma energy is 3.20 eV (3.8 at 16° from c, 3.0 along b and 2.6 at 33° from a). The plasmon is given for light polarised in the direction in which the crystal conducts best. With the transitions between bands, the lowest plasmon lies at 8.94 eV, where that polarisation's ε₁ rises through zero and ε₂, with the free electrons' part, is 0.73.", "Up to 8 eV, the mean ε₂ of the transitions between bands has a local peak of 3.1 at 5.0 eV. For light polarised in the direction in which the crystal conducts best, the ε₂ of the transitions between bands is already over 1 at 0.3 eV, the lowest energy that is looked at, so no onset is given. A clear window, in which it stays under 1 just above the plasmon, is looked for only where the plasmon lies under 5 eV.", "At 633 nm, by axis, ε is −11 + 8.3i nearly perpendicular to the ab plane, −7.6 + 9.1i at 6° from a and −5.4 + 13i along b. Depending on the polarisation, the reflectance runs from 57 to 72%, a contrast of 16 points by the unrounded values.", "Between 0.5 and 5 eV, a small sphere of it in water absorbs with its most prominent peak at 4.04 eV, where its cross-section for each volume is 128 μm² per μm³ and ε is −2.3 + 2.0i for the polarisation that absorbs most. The sphere's plasmon needs ε₁ near −3.5 and a small ε₂."]}, "run_times": {"this_property": ["r²SCAN single point with independent-particle optics (10 atoms, 200 k-points, 100-point k-mesh for the optics, 164 bands, k·p interpolation between the k-points): 52 s on 16 vCPUs (Intel Xeon)."]}}